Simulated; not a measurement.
{"subject": "A step of wet etching: the In–O bond of InF₂(H₂O)–OIn(OH)₂(H₂O), attacked in water by H₃PO₄, with 3 further water molecules", "context": "The cluster is a free molecule that stands for one site of In₂O₃, with no lattice to hold it. A metal starts with at most four neighbours here, fewer than it has in many solids, and so may react far more easily than its film. Its levels include its uptake of water, which is taken to be fast, so they aren't like for like with a nonmetal's. It can take up only the case's own few waters, which it shares with any second metal, so it may still have too few. The etchant is met in hot phosphoric acid. Clusters and etchants are crossed systematically, so this needn't be a workable etch, and one step's rate isn't a film's etch rate.", "cluster_smiles": "[OH][In]([OH])(<-[OH2])[O:2][In:1](<-[OH2])([F])[F]", "etchant_smiles": "[OH:3]P(O)(O)=O", "numbered_atoms": "1 is the centre, 2 leaves it, and 3 or an atom like it attacks. Protons on N, O, S and halogens are free to move, so the names are of the starting forms.", "total_charge": 0, "method": {"search": "A learned potential (OrbMol-v2), with a correction for the solvent that we fitted to DFT, searched at random for the complexes, intermediates and saddles, with protons passing directly or by way of the other molecules. It kept only paths on which the named etchant breaks the named bond, though a water may bind the centre too, and which leave the cluster's other bonds whole. So an attack by another of the molecules, on another bond or on a capping group may be faster. It also left out structures with a further bridge to a metal, which can be much lower. Most of that search ran on a quicker network that we taught to copy the potential, which then refined the lowest. A second search tried more of the waters on each metal, and other ways of sharing them and their protons, at the minima and saddles of the likelier paths, and a third did so again at those that then seemed to decide the barrier. DFT converged those that seemed clearly lower, and ωB97M-V chose among them. B3LYP-D4 binds each of a metal's ligands about 10 kJ/mol more weakly than ωB97M-V. That, and its liking for H₃O⁺, were then allowed for in choosing those forms, the paths and the side wells. All structures are closed shells, so no path by way of radicals, or of the solid's own electrons and holes, was searched.", "structures_and_vibrations": "B3LYP-D4 in PySCF, in a C-PCM continuum of water with SMD's radii (but at least 2 Å for metals), then converged the lowest candidates, followed each saddle downhill to both its ends by relaxations in short steps, and gave the vibrations, by differences of its forces. Its basis is def2-SVP on H to F, and def2-TZVP on heavier atoms without the main groups' f functions, with diffuse functions on N, chalcogens and halogens. Every structure, vibration and energy here is from DFT or beyond. ", "energies": "Final energies are single points by PySCF, in the def2-TZVPD basis with density fitting, in SMD's continuum of water at 25 °C, with SMD18's radii for Br and I and at least 2 Å for each metal. Elements past Kr have def2's scalar-relativistic core potentials, and there is no other relativity, no spin–orbit coupling and no counterpoise correction. The second continuum is C-PCM, with 1.2 times the van der Waals radii (1.32 Å for H, and at least 2.4 Å for metals) and no surface tensions. The values in a vacuum are on the same structures. There most ions with two or more negative charges don't bind their last electrons, which only the basis holds in. CCSD(T) is a composite estimate of its basis limit in a vacuum, with ωB97M-V's solvation energy added: Hartree–Fock in quadruple zeta, MP2's correlation extrapolated from triple and quadruple zeta (both by PySCF), and Psi4's DLPNO-CCSD(T) less its local MP2 in triple zeta, with its normal cut-offs, but for a tight one on pairs and looser ones on triples. The bases are jun-cc-pV(n+d)Z for H, B to F and Al to Cl, cc-pwCVnZ for the d block, and aug-cc-pwCVnZ less its highest diffuse shell for the heavier p block, with core potentials from Cu on. The d block's outer cores and the heavier p block's d shells are correlated, and other cores are frozen. On 14 small reactions of ours, the local approximation was 0.014 eV (0.6% of their mean size) from canonical CCSD(T) on average, and at most 0.04 eV (3%), and bound every complex a little too weakly.", "charges_and_bond_orders": "Charges, Wiberg's bond orders (both in intrinsic atomic orbitals) and frontier levels are ωB97M-V's in SMD. Atoms are numbered by their lines in that point's own structure, and angles are in degrees.", "free_energies": "A free energy adds to each method's energy the zero-point and thermal terms of a rigid rotor and harmonic oscillator, with Grimme's free-rotor entropy for soft modes, at 1 mol/L. Each state is the lowest arrangement that was found for it, with no symmetry number or entropy of conformers, so values are for one bond. Changes of conformer and of hydrogen bonds, the moves of protons away from an intermediate's centre or within the reactants' and products' complexes, and a metal's uptake of water are all taken to be fast.", "barriers_and_rates": "The barrier is the largest rise in free energy along the path, from the separate reactants, their complex, or any intermediate that is reached before that rise's top. B3LYP-D4, with estimated thermal terms, judges which minima off the path are so reached. But where such a minimum seemed deep enough to raise the barrier, and its way in lay within about 30 kJ/mol of that top, ωB97M-V at 25 °C settles it for all methods. Every method's barrier is along the path that is lowest by ωB97M-V, which needn't be its own lowest. Rates are Eyring's, with no tunnelling or recrossing. The continuum is that of pure water at 25 °C at every temperature, which is a rough stand-in for a hot or concentrated bath, and its own entropy is counted in the energy. Bringing molecules together costs a gas's entropy here, so a barrier from the separate reactants probably grows too fast with temperature, by roughly 15 kJ/mol in 100 K, and these rates give no reliable activation energy."}, "known_errors": "These calculations missed their check against measurements, in every method. On 31 measured rates of molecules in water, ωB97M-V's barriers are 13 kJ/mol (17%) off on average, which is over a hundredfold in rate. It orders 49 of 53 clearly different pairs of molecules' rates rightly, but its differences are about as far off as the measured ones are large. Against 19 etch rates of Si, Ge and their compounds, each taken as one site's barrier, it's 27 kJ/mol (30%) off, and orders only 16 of 21 clear pairs rightly, so it doesn't predict selectivities. Its 22 activation energies are 30 kJ/mol (51%) too low on average. No molecule tested an oxidation, fluoride's attack on Si, or any bond of Si or Ge but Si–O, and nothing tested HfO₂, ZrO₂, a low-k film or any III–V compound but AlN. For metals, ωB97M-V's barriers are 15 kJ/mol (29%) too low on average for eight exchanges on dissolved Al and Ga. Against nine etch rates of metals' oxides they are 44 (54%) too low, and order only 8 of 14 clear pairs rightly. In our own tests, three new searches in place of the one, with an earlier and less thorough way of following them up, moved 102 barriers by 4 kJ/mol (6%) on average, 13 of them by over 10, and by at most 26. Converging and vibrating the structures again in a triple-zeta basis on every atom moved 21 smaller cases' barriers by 1.2 kJ/mol (1.4%) on average, and by at most 4. The forces leave out the grid's response. Adding it, on a finer grid, moved 34 structures' free energies by 0.3 kJ/mol on average (0.4% of a typical barrier), and by at most 3.", "separate_reactants": {"about": "The zero of every level is the cluster alone at 1 mol/L, and the etchant together with its waters at 1 mol/L, each in the continuum. The cluster's form has OH(In) and OH(In)(In) in place of the named form's O(In)(In) and OH₂(In), since none was found that is clearly lower by ωB97M-V. Its metal has taken up no more water there, so the other levels include any that it then binds.", "cluster": {"centre": "In6", "centre's_charge": 1.76, "centre's_neighbours": [{"atoms": "In6–O5", "group": "OH(In), which leaves", "length_ang": 2.104, "bond_order": 0.42, "charge": -0.9, "hydrogen_bonds_accepted": 0}, {"atoms": "In6–O7", "group": "OH", "length_ang": 2.055, "bond_order": 0.54, "charge": -0.9, "hydrogen_bonds_accepted": 1, "angle_from_the_leaving_atom": 103}, {"atoms": "In6–F8", "group": "F", "length_ang": 2.02, "bond_order": 0.5, "charge": -0.69, "hydrogen_bonds_accepted": 0, "angle_from_the_leaving_atom": 108}, {"atoms": "In6–F9", "group": "F", "length_ang": 2.02, "bond_order": 0.49, "charge": -0.69, "hydrogen_bonds_accepted": 0, "angle_from_the_leaving_atom": 108}], "highest_filled_eV": -10.895, "lowest_empty_eV": -0.275, "imaginary_modes_counted_as_real_per_cm": ["20i"]}, "etchant_with_its_waters": {"molecules": "H₃PO₄ + 3 H₂O", "highest_filled_eV": -11.023, "imaginary_modes_counted_as_real_per_cm": ["14i"]}}, "mechanism": "binding first: the metal takes a new group, beside its waters or in place of one, and the bond breaks afterwards", "lowest_path_found": [{"point": "the reactants' complex", "molecules": "In₂H₁₃O₈F₂⁺ + H₂PO₄⁻", "free_energy_at_25_C_kJ_per_mol": {"ωB97M-V": -107.4, "PBE0-D3(BJ)": -94.6, "r²SCAN-D4": -120.0, "LC-ωPBE-D3(BJ)": -99.3, "ωB97M-V in C-PCM": -124.2}, "energy_without_thermal_terms_by_ωB97M-V_kJ_per_mol": -199.3, "centre": "In6", "centre's_charge": 1.65, "centre's_neighbours": [{"atoms": "In6–O5", "group": "OH(In), which leaves", "length_ang": 2.154, "bond_order": 0.37, "charge": -0.9, "hydrogen_bonds_accepted": 0}, {"atoms": "In6–O7", "group": "OH₂", "length_ang": 2.24, "bond_order": 0.29, "charge": -0.74, "hydrogen_bonds_accepted": 0, "angle_from_the_leaving_atom": 84}, {"atoms": "In6–F8", "group": "F", "length_ang": 2.051, "bond_order": 0.46, "charge": -0.71, "hydrogen_bonds_accepted": 0, "angle_from_the_leaving_atom": 169}, {"atoms": "In6–F9", "group": "F", "length_ang": 2.103, "bond_order": 0.37, "charge": -0.67, "hydrogen_bonds_accepted": 1, "angle_from_the_leaving_atom": 87}, {"atoms": "In6–O15", "group": "OH₂", "length_ang": 2.285, "bond_order": 0.26, "charge": -0.71, "hydrogen_bonds_accepted": 0, "angle_from_the_leaving_atom": 85}, {"atoms": "In6–O17", "group": "OH₂", "length_ang": 2.208, "bond_order": 0.33, "charge": -0.75, "hydrogen_bonds_accepted": 0, "angle_from_the_leaving_atom": 98}]}, {"point": "saddle 1", "what": "Between the two ends of its descents, In6–O10 forms.", "unstable_mode_per_cm": "76i", "that_mode_mostly_changes": ["In6–O10"], "free_energy_at_25_C_kJ_per_mol": {"ωB97M-V": -90.7, "PBE0-D3(BJ)": -77.8, "r²SCAN-D4": -105.4, "LC-ωPBE-D3(BJ)": -83.7, "ωB97M-V in C-PCM": -104.4}, "energy_without_thermal_terms_by_ωB97M-V_kJ_per_mol": -176.1, "centre": "In6", "centre's_charge": 1.68, "centre's_neighbours": [{"atoms": "In6–O5", "group": "OH(In), which leaves", "length_ang": 2.105, "bond_order": 0.43, "charge": -0.88, "hydrogen_bonds_accepted": 0}, {"atoms": "In6–O7", "group": "OH₂", "length_ang": 2.2, "bond_order": 0.32, "charge": -0.74, "hydrogen_bonds_accepted": 0, "angle_from_the_leaving_atom": 137}, {"atoms": "In6–F8", "group": "F", "length_ang": 2.085, "bond_order": 0.39, "charge": -0.66, "hydrogen_bonds_accepted": 1, "angle_from_the_leaving_atom": 93}, {"atoms": "In6–F9", "group": "F", "length_ang": 2.036, "bond_order": 0.48, "charge": -0.7, "hydrogen_bonds_accepted": 0, "angle_from_the_leaving_atom": 113}, {"atoms": "In6–O10", "group": "O(P)", "length_ang": 2.921, "bond_order": 0.08, "charge": -1.01, "hydrogen_bonds_accepted": 2, "angle_from_the_leaving_atom": 80}, {"atoms": "In6–O15", "group": "OH₂", "length_ang": 2.202, "bond_order": 0.33, "charge": -0.75, "hydrogen_bonds_accepted": 0, "angle_from_the_leaving_atom": 92}]}, {"point": "intermediate 1", "what": "an intermediate with the bond whole, and a new group other than water on the metal", "molecules": "In₂H₁₅PO₁₂F₂", "free_energy_at_25_C_kJ_per_mol": {"ωB97M-V": -127.4, "PBE0-D3(BJ)": -104.0, "r²SCAN-D4": -136.4, "LC-ωPBE-D3(BJ)": -116.4, "ωB97M-V in C-PCM": -143.8}, "energy_without_thermal_terms_by_ωB97M-V_kJ_per_mol": -215.1, "centre": "In6", "centre's_charge": 1.62, "centre's_neighbours": [{"atoms": "In6–O5", "group": "OH(In), which leaves", "length_ang": 2.158, "bond_order": 0.36, "charge": -0.89, "hydrogen_bonds_accepted": 0}, {"atoms": "In6–F8", "group": "F", "length_ang": 2.107, "bond_order": 0.37, "charge": -0.67, "hydrogen_bonds_accepted": 1, "angle_from_the_leaving_atom": 86}, {"atoms": "In6–F9", "group": "F", "length_ang": 2.056, "bond_order": 0.45, "charge": -0.72, "hydrogen_bonds_accepted": 0, "angle_from_the_leaving_atom": 167}, {"atoms": "In6–O12", "group": "O(P)", "length_ang": 2.154, "bond_order": 0.39, "charge": -1.04, "hydrogen_bonds_accepted": 0, "angle_from_the_leaving_atom": 87}, {"atoms": "In6–O16", "group": "OH₂", "length_ang": 2.288, "bond_order": 0.26, "charge": -0.71, "hydrogen_bonds_accepted": 0, "angle_from_the_leaving_atom": 83}, {"atoms": "In6–O17", "group": "OH₂", "length_ang": 2.258, "bond_order": 0.28, "charge": -0.73, "hydrogen_bonds_accepted": 0, "angle_from_the_leaving_atom": 103}]}, {"point": "saddle 2", "what": "Between the two ends of its descents, In6–O5 breaks and H27 moves from O14 to O5.", "unstable_mode_per_cm": "633i", "that_mode_mostly_changes": ["O14–H27", "O5–H27"], "free_energy_at_25_C_kJ_per_mol": {"ωB97M-V": -94.5, "PBE0-D3(BJ)": -75.9, "r²SCAN-D4": -112.1, "LC-ωPBE-D3(BJ)": -84.1, "ωB97M-V in C-PCM": -104.2}, "energy_without_thermal_terms_by_ωB97M-V_kJ_per_mol": -179.3, "centre": "In6", "centre's_charge": 1.6, "centre's_neighbours": [{"atoms": "In6–O5", "group": "OH₂(In), which leaves", "length_ang": 2.405, "bond_order": 0.2, "charge": -0.76, "hydrogen_bonds_accepted": 0}, {"atoms": "In6–O7", "group": "OH₂", "length_ang": 2.306, "bond_order": 0.25, "charge": -0.71, "hydrogen_bonds_accepted": 0, "angle_from_the_leaving_atom": 76}, {"atoms": "In6–F8", "group": "F", "length_ang": 2.062, "bond_order": 0.45, "charge": -0.72, "hydrogen_bonds_accepted": 0, "angle_from_the_leaving_atom": 163}, {"atoms": "In6–F9", "group": "F", "length_ang": 2.123, "bond_order": 0.35, "charge": -0.67, "hydrogen_bonds_accepted": 1, "angle_from_the_leaving_atom": 102}, {"atoms": "In6–O10", "group": "O(P)", "length_ang": 2.156, "bond_order": 0.4, "charge": -1.02, "hydrogen_bonds_accepted": 0, "angle_from_the_leaving_atom": 83}, {"atoms": "In6–O17", "group": "OH", "length_ang": 2.101, "bond_order": 0.48, "charge": -0.92, "hydrogen_bonds_accepted": 1, "angle_from_the_leaving_atom": 82}], "other_changing_bonds": [{"atoms": "O5–H27", "length_ang": 1.171, "bond_order": 0.45}, {"atoms": "O14–H27", "length_ang": 1.254, "bond_order": 0.38}]}, {"point": "the products' complex", "molecules": "InH₇PO₇F₂⁻ + InH₈O₅⁺", "free_energy_at_25_C_kJ_per_mol": {"ωB97M-V": -99.4, "PBE0-D3(BJ)": -87.2, "r²SCAN-D4": -113.2, "LC-ωPBE-D3(BJ)": -92.5, "ωB97M-V in C-PCM": -105.2}, "energy_without_thermal_terms_by_ωB97M-V_kJ_per_mol": -192.3, "centre": "In6", "centre's_charge": 1.64, "centre's_neighbours": [{"atoms": "In6–O5", "group": "OH₂(In), which leaves", "length_ang": 3.877, "bond_order": 0, "charge": -0.73, "hydrogen_bonds_accepted": 0}, {"atoms": "In6–O7", "group": "OH₂", "length_ang": 2.223, "bond_order": 0.31, "charge": -0.74, "hydrogen_bonds_accepted": 0}, {"atoms": "In6–F8", "group": "F", "length_ang": 2.102, "bond_order": 0.37, "charge": -0.66, "hydrogen_bonds_accepted": 1}, {"atoms": "In6–F9", "group": "F", "length_ang": 2.049, "bond_order": 0.46, "charge": -0.71, "hydrogen_bonds_accepted": 0}, {"atoms": "In6–O10", "group": "O(P)", "length_ang": 2.129, "bond_order": 0.39, "charge": -1.0, "hydrogen_bonds_accepted": 1}, {"atoms": "In6–O15", "group": "OH₂", "length_ang": 2.272, "bond_order": 0.27, "charge": -0.71, "hydrogen_bonds_accepted": 0}, {"atoms": "In6–O16", "group": "OH₂", "length_ang": 2.258, "bond_order": 0.29, "charge": -0.74, "hydrogen_bonds_accepted": 0}]}], "barrier": {"at_25_C_kJ_per_mol": {"ωB97M-V": 33.6, "PBE0-D3(BJ)": 30.3, "r²SCAN-D4": 24.3, "LC-ωPBE-D3(BJ)": 32.2, "ωB97M-V in C-PCM": 45.6}, "range_over_the_methods_kJ_per_mol": 21.3, "that_range_as_percent_of_ωB97M-V's_barrier": 63, "by_ωB97M-V_it_runs": "from intermediate 2, a side well that is reached more easily than that top, to saddle 2", "its_parts_by_ωB97M-V_kJ_per_mol": {"energy_in_a_vacuum": 1.7, "the_continuum": 33.8, "zero_point_energy": -6.6, "thermal_enthalpy": -4.4, "minus_T_times_entropy": 9.0}, "the_same_rise_by_the_structures'_B3LYP-D4_kJ_per_mol": 30.4}, "rates": [{"celsius": 25, "barrier_by_ωB97M-V_kJ_per_mol": 33.6, "log10_of_the_rate_per_second_with_1_mol_per_L_of_etchant": {"ωB97M-V": 6.9, "PBE0-D3(BJ)": 7.5, "r²SCAN-D4": 8.5, "LC-ωPBE-D3(BJ)": 7.1, "ωB97M-V in C-PCM": 4.8}}, {"celsius": 80, "barrier_by_ωB97M-V_kJ_per_mol": 34.8, "log10_of_the_rate_per_second_with_1_mol_per_L_of_etchant": {"ωB97M-V": 7.7, "PBE0-D3(BJ)": 8.2, "r²SCAN-D4": 9.1, "LC-ωPBE-D3(BJ)": 7.9, "ωB97M-V in C-PCM": 5.9}}, {"celsius": 160, "barrier_by_ωB97M-V_kJ_per_mol": 36.6, "log10_of_the_rate_per_second_with_1_mol_per_L_of_etchant": {"ωB97M-V": 8.5, "PBE0-D3(BJ)": 8.9, "r²SCAN-D4": 9.6, "LC-ωPBE-D3(BJ)": 8.7, "ωB97M-V in C-PCM": 7.1}}], "other_minima": [{"point": "intermediate 2", "what": "an intermediate with the bond whole, and a new group other than water on the metal", "molecules": "In₂H₁₃PO₁₁F₂ + H₂O", "free_energy_at_25_C_kJ_per_mol": {"ωB97M-V": -128.1, "PBE0-D3(BJ)": -106.3, "r²SCAN-D4": -136.0, "LC-ωPBE-D3(BJ)": -115.1, "ωB97M-V in C-PCM": -149.8}, "energy_without_thermal_terms_by_ωB97M-V_kJ_per_mol": -214.8, "centre": "In6", "centre's_charge": 1.61, "centre's_neighbours": [{"atoms": "In6–O5", "group": "OH(In), which leaves", "length_ang": 2.165, "bond_order": 0.37, "charge": -0.89, "hydrogen_bonds_accepted": 0}, {"atoms": "In6–F8", "group": "F", "length_ang": 2.093, "bond_order": 0.38, "charge": -0.67, "hydrogen_bonds_accepted": 1, "angle_from_the_leaving_atom": 89}, {"atoms": "In6–F9", "group": "F", "length_ang": 2.052, "bond_order": 0.46, "charge": -0.71, "hydrogen_bonds_accepted": 0, "angle_from_the_leaving_atom": 95}, {"atoms": "In6–O10", "group": "O(P)", "length_ang": 2.245, "bond_order": 0.32, "charge": -1.06, "hydrogen_bonds_accepted": 0, "angle_from_the_leaving_atom": 88}, {"atoms": "In6–O12", "group": "O(P)", "length_ang": 2.261, "bond_order": 0.28, "charge": -1.02, "hydrogen_bonds_accepted": 1, "angle_from_the_leaving_atom": 91}, {"atoms": "In6–O16", "group": "OH₂", "length_ang": 2.243, "bond_order": 0.3, "charge": -0.72, "hydrogen_bonds_accepted": 0, "angle_from_the_leaving_atom": 175}]}], "ways_into_side_wells": [{"from": "intermediate 1", "to": "intermediate 2", "point": "saddle 3", "what": "Between the two ends of its descents, In6–O12 forms.", "unstable_mode_per_cm": "61i", "that_mode_mostly_changes": ["In6–O12"], "free_energy_at_25_C_kJ_per_mol": {"ωB97M-V": -114.8, "PBE0-D3(BJ)": -98.4, "r²SCAN-D4": -124.9, "LC-ωPBE-D3(BJ)": -105.5, "ωB97M-V in C-PCM": -134.6}, "energy_without_thermal_terms_by_ωB97M-V_kJ_per_mol": -200.1, "centre": "In6", "centre's_charge": 1.64, "centre's_neighbours": [{"atoms": "In6–O5", "group": "OH(In), which leaves", "length_ang": 2.146, "bond_order": 0.39, "charge": -0.89, "hydrogen_bonds_accepted": 0}, {"atoms": "In6–F8", "group": "F", "length_ang": 2.04, "bond_order": 0.47, "charge": -0.71, "hydrogen_bonds_accepted": 0, "angle_from_the_leaving_atom": 99}, {"atoms": "In6–F9", "group": "F", "length_ang": 2.077, "bond_order": 0.4, "charge": -0.66, "hydrogen_bonds_accepted": 1, "angle_from_the_leaving_atom": 88}, {"atoms": "In6–O10", "group": "O(P)", "length_ang": 2.124, "bond_order": 0.42, "charge": -1.03, "hydrogen_bonds_accepted": 0, "angle_from_the_leaving_atom": 90}, {"atoms": "In6–O12", "group": "O(P)", "length_ang": 2.893, "bond_order": 0.08, "charge": -1.01, "hydrogen_bonds_accepted": 2, "angle_from_the_leaving_atom": 86}, {"atoms": "In6–O16", "group": "OH₂", "length_ang": 2.224, "bond_order": 0.32, "charge": -0.73, "hydrogen_bonds_accepted": 0, "angle_from_the_leaving_atom": 170}], "other_imaginary_modes_counted_as_real_per_cm": ["50i"]}], "net_reaction": {"about": "That bond's reaction with the neutral reagent, between separate molecules in the continuum with no explicit water, each at 1 mol/L but for water, which is pure. The form of [OH][In]([OH])(<-[OH2])[O][In](<-[OH2])([F])[F] that is used has OH(In) and OH(In)(In) in place of the named form's O(In)(In) and OH₂(In), since none was found that is clearly lower by ωB97M-V. Against eight measured equilibria, ωB97M-V's net reactions are 28 kJ/mol (109%) too favourable for the four in which HF replaces a borate's OH, and 6 (47%) off on average for the rest.", "smiles": "O=P(O)(O)O + [OH][In]([OH])(<-[OH2])[O][In](<-[OH2])([F])[F] >> O=P(O)(O)[O][In](<-[OH2])([F])[F] + [OH][In]([OH])([OH])<-[OH2]", "free_energy_at_25_C_kJ_per_mol": {"ωB97M-V": 4.5, "PBE0-D3(BJ)": 7.0, "r²SCAN-D4": 8.1, "LC-ωPBE-D3(BJ)": 5.5, "CCSD(T)": 3.9, "ωB97M-V in C-PCM": 9.4}, "energy_without_thermal_terms_by_ωB97M-V_kJ_per_mol": 9.4}, "other_saddles_or_held_points": {"about": "These are the structures' own B3LYP-D4 energies, with no thermal terms, above the reactants' complex. None is on the paths above.", "list": [{"between": ["intermediate 1", "an intermediate with the bond whole, and a new group other than water on the metal"], "is_a_saddle": true, "energy_kJ_per_mol": 21.7, "changing_bonds_ang": ["O–H 1.17", "O–H 1.26"]}, {"between": ["the products' complex", "an intermediate with the bond whole, and a new group other than water on the metal"], "is_a_saddle": true, "energy_kJ_per_mol": 26.5, "changing_bonds_ang": ["O–In 2.86"]}, {"between": ["intermediate 2", "an intermediate with the bond whole, and a new group other than water on the metal"], "is_a_saddle": true, "energy_kJ_per_mol": 35.4, "changing_bonds_ang": ["O–H 1.20", "O–H 1.22"]}, {"between": ["the products' complex", "an intermediate with the bond whole, and a new group other than water on the metal"], "is_a_saddle": true, "energy_kJ_per_mol": 48.4, "changing_bonds_ang": ["O–In 3.01"]}, {"between": ["intermediate 1", "an intermediate with the bond whole, and a new group other than water on the metal"], "is_a_saddle": true, "energy_kJ_per_mol": 51.0, "changing_bonds_ang": ["O–H 2.55"]}, {"between": ["the reactants' complex", "an intermediate with the bond whole, and a new group other than water on the metal"], "is_a_saddle": true, "energy_kJ_per_mol": 54.1, "changing_bonds_ang": ["In–O 3.24"]}]}, "starts_in_the_search": 10406, "series": ["MF₂(H₂O)–OM(OH)₂(H₂O), in which what changes is the element M", "InF₂(H₂O)–OIn(OH)₂(H₂O) with each etchant"], "structures_ang": {"the separate cluster": ["O 1.455 0.121 -2.540", "In 1.327 -0.448 -0.591", "O -0.457 -1.695 -0.460", "O 2.696 -1.339 0.618", "O 0.525 1.261 0.388", "In -1.472 1.503 1.004", "O -2.340 -0.294 0.511", "F -2.217 3.145 0.092", "F -1.458 1.892 2.985", "H 1.943 -0.552 -3.041", "H -0.334 -2.479 0.102", "H 1.163 1.693 0.980", "H 3.524 -1.465 0.128", "H -1.268 -1.174 -0.079", "H -3.086 -0.170 -0.097"], "the reactants' complex": ["O -1.037 -0.552 2.349", "In -0.304 -1.971 0.751", "O -1.065 -3.579 1.752", "O 1.639 -1.204 0.829", "O -1.388 -0.712 -0.566", "In -0.410 0.477 -2.072", "O -1.077 2.212 -0.823", "F 0.173 1.715 -3.600", "F 0.127 -1.328 -3.008", "O 1.977 2.554 0.527", "P 1.284 2.094 1.776", "O 1.548 3.211 2.892", "O -0.209 1.836 1.633", "O 1.973 0.808 2.400", "O -2.461 0.525 -3.078", "O 0.268 -3.111 -1.147", "O 1.611 0.514 -1.183", "H -3.014 -0.247 -2.869", "H -0.852 -4.390 1.266", "H -2.048 -0.188 -0.086", "H 2.317 -1.896 0.833", "H 1.870 -0.030 1.820", "H -0.766 2.105 0.131", "H -0.736 0.385 2.131", "H -0.725 3.064 -1.128", "H -2.431 0.573 -4.049", "H 1.775 1.352 -0.664", "H -0.691 -0.752 3.234", "H 0.221 -2.486 -1.930", "H -0.338 -3.843 -1.348", "H 1.060 3.071 3.722", "H 1.708 -0.210 -0.492"], "saddle 1": ["O -1.342 -2.795 -0.530", "In 0.673 -1.932 0.020", "O 1.296 -3.628 1.019", "O -0.284 -0.888 1.742", "O 0.100 -0.384 -1.359", "In -1.619 0.831 -1.337", "O -2.566 2.262 0.039", "F -2.792 -0.682 -0.509", "F -2.610 0.817 -3.116", "O -0.418 1.614 1.208", "P 0.902 2.418 1.203", "O 0.808 3.494 2.420", "O 2.096 1.522 1.476", "O 1.017 3.296 -0.032", "O -0.459 2.597 -1.957", "O 2.513 -0.725 0.346", "O 1.634 -2.866 -1.837", "H 0.105 2.409 -2.725", "H 1.164 -3.506 1.970", "H 0.868 0.138 -1.639", "H -1.185 -1.204 1.915", "H -0.359 0.116 1.564", "H -3.385 1.936 0.450", "H -2.011 -2.049 -0.505", "H -1.832 2.199 0.735", "H 0.172 2.908 -1.194", "H 1.703 -3.835 -1.801", "H -1.646 -3.465 0.104", "H 3.166 -1.187 0.896", "H 2.335 0.181 0.800", "H 0.794 3.076 3.296", "H 1.163 -2.665 -2.663"], "intermediate 1": ["O 0.250 1.342 -3.249", "In -0.207 1.611 -0.993", "O -0.621 3.595 -1.364", "O -2.321 0.887 -1.322", "O 0.215 -0.465 -0.934", "In -0.671 -2.044 0.241", "O -0.536 2.007 1.183", "F -2.428 -1.646 -0.852", "F -1.344 -3.826 1.013", "O 0.573 0.187 2.677", "P 1.695 -0.692 2.112", "O 1.098 -1.966 1.468", "O 2.595 -1.219 3.350", "O 2.674 0.043 1.228", "O 1.971 1.871 -0.471", "O 0.283 -3.386 -1.348", "O -1.673 -0.929 1.930", "H 0.746 0.528 -3.441", "H -2.435 -0.094 -1.140", "H 2.093 -1.745 3.994", "H -2.989 1.350 -0.790", "H -1.470 2.010 1.446", "H -0.074 1.333 1.779", "H -0.195 -4.216 -1.516", "H 1.173 -0.609 -0.973", "H 0.771 2.064 -3.639", "H -0.904 -0.457 2.374", "H 2.165 2.742 -0.090", "H 2.256 1.181 0.222", "H 0.377 -2.955 -2.215", "H -2.278 -0.232 1.627", "H -0.788 3.728 -2.309"], "saddle 2": ["O -1.403 -0.624 -2.383", "In 0.253 -1.462 -1.160", "O 1.677 -1.616 -2.641", "O -1.086 -1.698 0.578", "O 0.614 0.661 -0.580", "In -1.294 1.834 0.295", "O 0.339 3.458 0.182", "F -2.535 3.278 1.087", "F -2.686 0.255 0.572", "O -0.448 1.250 2.190", "P 0.875 0.512 2.460", "O 1.398 0.953 3.908", "O 0.718 -0.994 2.518", "O 1.927 0.956 1.416", "O -0.543 -3.551 -1.607", "O 1.774 -2.181 0.357", "O -1.862 1.815 -1.728", "H -0.844 -4.037 -0.820", "H 1.265 -1.444 -3.501", "H 0.928 1.164 -1.349", "H -0.566 -1.514 1.404", "H 1.142 3.126 0.625", "H 0.099 4.272 0.655", "H -1.610 0.366 -2.155", "H -1.295 2.401 -2.252", "H 0.107 -4.128 -2.043", "H 1.369 0.806 0.303", "H -2.241 -1.108 -2.309", "H 1.553 -1.778 1.245", "H 2.677 -1.896 0.143", "H 1.500 1.914 4.018", "H -1.802 -0.987 0.570"], "the products' complex": ["O -2.084 -2.087 -0.475", "In 0.138 -2.459 -0.490", "O 0.411 -0.976 -1.932", "O 2.309 -2.417 0.119", "O -0.018 -1.670 1.554", "In -1.254 1.793 0.325", "O -1.071 1.154 -1.797", "F -2.488 0.136 0.713", "F -2.842 3.014 -0.109", "O 0.516 0.740 0.864", "P 2.012 1.026 0.460", "O 2.061 0.899 -1.139", "O 2.376 2.461 0.773", "O 2.883 -0.052 1.073", "O -1.406 2.395 2.510", "O 0.086 3.600 0.137", "O -0.079 -4.459 -0.799", "H -0.783 1.905 3.073", "H 0.560 -1.350 -2.814", "H -0.916 -1.723 1.921", "H 2.572 -1.509 0.498", "H -1.932 1.022 -2.224", "H -0.557 0.284 -1.900", "H -2.462 -2.052 -1.369", "H 0.788 -4.889 -0.745", "H -2.283 2.258 2.908", "H 0.181 -0.681 1.429", "H -2.287 -1.199 -0.045", "H 1.029 3.313 0.360", "H 0.116 3.974 -0.759", "H 1.519 0.128 -1.491", "H 2.907 -2.579 -0.628"], "intermediate 2": ["O -0.842 2.184 -1.887", "In 0.306 2.486 0.036", "O -0.426 4.356 0.492", "O -1.511 1.536 0.926", "O 1.388 0.708 -0.417", "In 1.030 -1.236 0.465", "O 1.360 2.197 2.024", "F 1.247 -0.360 2.353", "F 2.944 -1.920 0.179", "O 0.120 -1.871 -1.487", "P -1.304 -1.348 -1.182", "O -1.209 -0.950 0.328", "O -2.342 -2.553 -1.323", "O -1.809 -0.247 -2.074", "O -1.387 -4.602 0.168", "O 0.507 -3.171 1.473", "O 2.083 3.497 -1.037", "H -1.196 1.239 -1.975", "H -1.478 0.542 0.737", "H -2.067 -3.351 -0.797", "H -1.553 1.633 1.891", "H 0.924 2.664 2.755", "H 1.337 1.221 2.254", "H -0.165 -3.722 0.988", "H 1.448 0.606 -1.380", "H -0.299 2.341 -2.677", "H 2.561 2.910 -1.648", "H -2.016 -5.028 0.774", "H -1.027 -5.324 -0.374", "H 1.272 -3.749 1.628", "H 1.848 4.284 -1.558", "H 0.258 5.025 0.342"], "saddle 3": ["O 0.015 2.102 -2.027", "In 0.643 2.156 0.135", "O 2.722 3.028 -0.366", "O -1.357 1.351 0.719", "O 1.606 0.299 -0.284", "In 1.107 -1.680 0.378", "O 1.286 1.642 2.243", "F 2.979 -2.489 0.366", "F 0.835 -0.902 2.285", "O 0.213 -2.079 -1.507", "P -1.145 -1.339 -1.664", "O -1.634 -1.000 -0.250", "O -2.163 -2.397 -2.332", "O -1.107 -0.179 -2.622", "O -0.027 4.059 0.562", "O 0.226 -3.574 1.142", "O -2.323 -3.032 1.343", "H -0.622 2.802 -2.243", "H -2.077 1.913 0.391", "H -2.245 -3.226 -1.831", "H -1.512 0.426 0.325", "H 0.765 2.107 2.918", "H 1.118 0.665 2.379", "H 0.592 -3.836 2.003", "H 1.843 0.260 -1.224", "H -0.435 1.223 -2.261", "H -2.195 -2.253 0.736", "H 2.693 3.894 -0.807", "H 0.631 4.716 0.293", "H -0.771 -3.477 1.273", "H -2.917 -3.636 0.872", "H 3.255 2.457 -0.945"]}, "run_times": ["search by a learned potential (OrbMol-v2) plus a model of solvation (32 atoms): 821 s on 32 vCPUs (AMD EPYC).", "convergence of saddles, with the descents to their ends, by B3LYP-D4 in C-PCM water, in PySCF, 13 runs (32 atoms): 584 to 2,320 s each on 16 vCPUs (AMD EPYC, Intel Xeon).", "relaxation of the lowest candidates by B3LYP-D4 in C-PCM water, in PySCF, 8 runs (32 atoms): 456 to 1,346 s each on 16 vCPUs (AMD EPYC, Intel Xeon).", "search by a learned potential (OrbMol-v2) plus a model of solvation, 8 runs (13 to 32 atoms): 68 to 3,656 s each on 16 vCPUs (AMD EPYC, Intel Xeon).", "vibrations by B3LYP-D4 in C-PCM water, in PySCF, 7 runs (32 atoms): 1,290 to 2,221 s each on 32 vCPUs (AMD EPYC, Intel Xeon).", "def2-TZVPD single points in PySCF, in four functionals in SMD water, and in ωB97M-V also in C-PCM and a vacuum, 16 runs (32 atoms): 1,204 to 1,955 s each on 8 vCPUs (AMD EPYC, Intel Xeon).", "relaxation of the lowest candidates by B3LYP-D4 in C-PCM water, in PySCF, 4 runs (13 to 15 atoms): 121 to 357 s each on 8 vCPUs (AMD EPYC, Intel Xeon).", "vibrations by B3LYP-D4 in C-PCM water, in PySCF, 5 runs (13 to 17 atoms): 181 to 536 s each on 16 vCPUs (AMD EPYC).", "def2-TZVPD single points in PySCF, in four functionals in SMD water, and in ωB97M-V also in C-PCM and a vacuum, 7 runs (8 to 17 atoms): 117 to 680 s each on 4 vCPUs (AMD EPYC, Intel Xeon).", "relaxation of the lowest candidates by B3LYP-D4 in C-PCM water, in PySCF, 4 runs (8 to 17 atoms): 66 to 276 s each on 4 vCPUs (AMD EPYC, Intel Xeon).", "search by a learned potential (OrbMol-v2) plus a model of solvation, 2 runs (8 to 10 atoms): 161 to 211 s each on 4 vCPUs (AMD EPYC).", "vibrations by B3LYP-D4 in C-PCM water, in PySCF, 2 runs (8 to 10 atoms): 79 to 196 s each on 4 vCPUs (AMD EPYC)."]}